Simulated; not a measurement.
{"formula": "CuCrZrS4", "space_group": "Cm", "property": "band gap", "method": {"name": "HSE06, without phonons or spin–orbit coupling", "program": "dft", "known_error": "In our tests on 44 magnetic insulators of 3d metals, HSE06 missed the measured gap, mostly an edge of absorption, by 0.7 eV on average, and was usually too wide."}, "notes": ["Whether the gap is direct is judged in the zone of the magnetic cell, which is twice as large as the crystal's primitive cell and folds its bands.", "HSE06 can open a false gap in a magnetic chalcogenide, pnictide or intermetallic compound of V, Cr, Fe, Co or Ni that is really a metal, or make a real gap far too wide: in one of our tests three times the measured one.", "The remaining notes are on the crystal's structure and ground state.", "r²SCAN can choose the wrong magnetic order, or give one to a crystal that really has none."], "caution": "The crystal's structure or ground state is in some doubt; see the notes after the results.", "structure": {"cell": {"a": 12.549, "b": 3.599, "c": 6.189, "beta": 98.67}, "sites": [["Cu", "2a", 0, 0, 0], ["Cr", "2a", 0.2179, 0, 0.0656], ["Zr", "2a", 0.712, 0, 0.5578], ["S", "2a", 0.0973, 0, 0.7097], ["S", "2a", 0.3265, 0, 0.4224], ["S", "2a", 0.5959, 0, 0.1819], ["S", "2a", 0.8229, 0, 0.9479]], "relaxed_in": "r²SCAN", "starting_structure": "a calculated one from the Alexandria database"}, "values": {"band_gap_eV": 1.37, "gap_type": "indirect", "least_direct_gap_eV": 1.66}, "ground_state": {"method": "r²SCAN", "program": "dft", "energy_above_hull_meV_per_atom": 52, "band_gap_eV": 0.81, "magnetic_order": "antiferromagnetic"}, "notes_on_the_results": {"notes": ["The remaining notes are on the crystal's structure and ground state.", "The crystal lies 52 meV per atom above another structure of this formula, one from the Materials Project in space group Imma."]}, "run_times": {"this_property": ["HSE06 single point with band energies (14 atoms, 36 k-points, bands at 7 k-points, spin-polarised): 56 s on 16 vCPUs (AMD EPYC)."]}}